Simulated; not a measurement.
{"material": "amorphous Si₇₄B₂₁Zr₅ oxide", "family": "silicate glasses and oxynitrides", "design": {"base": "Si", "second": "Zr", "second_percent": 5, "third": "B", "third_percent": 21, "fourth": null, "fourth_percent": 0, "nitrogen": 0}, "nominal_atomic_percent": {"B": 7.25, "O": 65.46, "Si": 25.56, "Zr": 1.73}, "method": "One cell of this glass, which learned potentials quenched from the melt and DFT then relaxed. One cell's values scatter about the glass's. Springs kept the hot anions from pairing. So fast a quench leaves more disorder than a real glass has, and the composition may really crystallise or unmix. VASP then calculated the cells in r²SCAN+rVV10 at one k-point, without spin. A cell counts as relaxed if no force is over 0.15 eV/Å. A learned potential proposes how the ions follow a strain or a field, and directions in which it slides are pinned. That can leave one cell's modulus a fifth too high. The moduli are Voigt's averages, an upper bound. Neighbours are counted within 1.32 times the cation's usual distance to its three nearest anions, and their means are over the cations. The mean bond length averages each kind of bond's median. The formation energy is from the elements' crystals and molecules, whose runs had their own cutoff and k-meshes, with no correction. The electrons' responses are plain r²SCAN's. The spectrum is of independent electrons on a finer mesh, with the empty bands raised by HSE06's shift. Tauc's line is fitted where α is 30,000 to 200,000 per cm, and no gap is given where it ends well below the cells' lowest transitions. The index is at 633 nm, from ε∞ in a finite field, with that spectrum's dispersion.", "check_against_measurements": {"summary": "Against measurements on dense films and bulk glasses of oxides and oxynitrides, this method's mean error, and its root-mean-square error in a change, were: density 1% low and 5% (45 cases); Young's modulus 18% low and 21% (29 cases); index 1% high and 3% (34 cases); dielectric constant κ 3% low and 37% (76 cases); Tauc gap 13% low and 23% (31 cases, and 1 with no value). Over amorphous materials of all sorts, they were 1% high and 2% for 50 bond lengths, and 1% high and 13% for 53 coordination numbers. No formation energy or thermal conductivity was compared.", "properties": {"density": {"bar": "met", "least_change_taken_as_resolved": "12%"}, "Young's modulus": {"bar": "missed, with an error in a change of 21% (23% among films), against a bar of 11% and 64% for predicting no change", "least_change_taken_as_resolved": "26%"}, "refractive index": {"bar": "missed, with an error in a change of 4.1% among films, against a bar of 3.5% and 19% for predicting no change", "least_change_taken_as_resolved": "7%"}, "dielectric constant κ": {"bar": "missed, with an error in a change of 37% (45% among films), against a bar of 15% and 90% for predicting no change", "least_change_taken_as_resolved": "45%"}, "Tauc gap": {"bar": "missed, with an error in a change of 23%, against a bar of 9% and 39% for predicting no change", "least_change_taken_as_resolved": "26%"}, "mean bond length": {"bar": "missed, with an error in a change of 2.7% among films, against a bar of 2% and 22% for predicting no change", "least_change_taken_as_resolved": "4%"}, "mean coordination number": {"bar": "missed, with an error in a change of 13% (15% among films), against a bar of 10% and 69% for predicting no change", "least_change_taken_as_resolved": "17%"}}}, "atoms_in_the_cell": {"B": 8, "O": 66, "Si": 26, "Zr": 1}, "density_g_per_cm3": 2.413, "youngs_modulus_gpa": 61.534, "mean_coordination": 3.771, "mean_bond_length_angstrom": 1.583, "formation_energy_ev_per_atom": -2.927, "static_dielectric_constant": 4.291, "refractive_index": 1.518, "bulk_modulus_gpa": 44.125, "shear_modulus_gpa": 24.272, "electronic_dielectric_constant": 2.28, "hse06_gap_between_levels_at_gamma_ev": 7.121, "failures": [], "structure_from_the_learned_potential": {"cubic_cell_side_angstrom": 11.069, "positions_angstrom": {"B": [[5.381, 6.78, 2.881], [4.904, 9.811, 5.591], [7.452, 7.595, 10.436], [4.81, 9.664, 9.727], [7.799, 6.73, 5.95], [2.488, 4.221, 1.696], [2.001, 6.417, 5.442], [0.371, 6.911, 8.964]], "O": [[7.827, 3.106, 6.918], [4.15, 6.227, 11.013], [5.587, 2.042, 6.014], [1.583, 0.897, 3.213], [4.122, 10.616, 10.427], [9.885, 4.596, 6.354], [2.078, 0.052, 5.9], [3.732, 2.91, 9.977], [5.99, 3.712, 4.072], [6.542, 1.129, 3.693], [8.659, 7.316, 9.856], [3.389, 1.469, 7.77], [9.961, 5.988, 3.945], [0.231, 9.528, 6.894], [9.634, 9.938, 0.694], [4.876, 10.507, 1.846], [8.803, 4.852, 8.741], [3.841, 4.378, 1.742], [5.64, 1.499, 0.072], [1.692, 5.002, 0.94], [4.934, 4.763, 6.233], [4.298, 9.989, 4.386], [2.707, 9.066, 2.594], [4.036, 1.943, 3.782], [2.276, 10.251, 8.347], [7.017, 0.713, 7.659], [0.551, 7.557, 2.532], [5.809, 4.12, 11.042], [10.445, 1.141, 10.528], [5.046, 6.245, 4.091], [8.236, 7.853, 5.3], [6.049, 9.093, 5.661], [7.365, 8.482, 0.389], [10.727, 3.493, 4.181], [9.111, 1.062, 3.014], [9.045, 7.869, 2.296], [5.908, 5.969, 1.896], [1.063, 5.443, 5.286], [10.014, 2.664, 8.357], [2.867, 4.034, 7.757], [10.792, 3.672, 10.786], [0.631, 9.528, 4.278], [2.858, 6.355, 6.489], [8.151, 10.501, 4.911], [10.399, 6.863, 8.076], [1.345, 2.335, 9.179], [8.015, 9.476, 7.387], [10.712, 0.625, 5.372], [6.382, 6.964, 9.907], [7.831, 6.719, 7.315], [0.458, 6.072, 10.025], [1.327, 7.856, 8.755], [4.404, 10.338, 6.747], [4.219, 8.446, 9.587], [7.606, 10.096, 2.393], [10.251, 5.725, 1.291], [5.165, 8.087, 2.627], [10.964, 9.879, 9.491], [6.054, 9.88, 9.205], [3.299, 1.333, 1.251], [8.46, 10.783, 9.614], [4.483, 6.034, 8.445], [2.181, 7.462, 4.596], [7.278, 5.672, 5.272], [1.982, 3.216, 2.469], [5.961, 2.8, 8.714]], "Si": [[5.821, 5.08, 4.918], [7.852, 0.187, 3.496], [4.78, 6.95, 9.717], [10.899, 2.466, 9.711], [2.806, 1.81, 2.721], [5.532, 2.185, 4.386], [0.241, 5.115, 0.229], [4.275, 9.407, 2.868], [4.951, 5.168, 0.867], [7.649, 9.274, 5.819], [5.335, 2.811, 10.21], [10.202, 6.773, 2.538], [9.885, 10.697, 10.351], [3.772, 5.272, 7.238], [6.55, 2.195, 7.32], [9.146, 3.783, 7.562], [8.443, 9.102, 1.439], [8.884, 6.45, 8.498], [7.369, 10.471, 8.488], [1.513, 8.425, 3.485], [3.036, 0.013, 7.187], [0.629, 10.446, 5.616], [10.651, 4.894, 4.942], [0.922, 9.377, 8.362], [4.507, 0.452, 0.638], [2.818, 2.692, 8.66]], "Zr": [[10.86, 1.625, 3.709]]}}, "structure_relaxed_by_dft": {"cubic_cell_side_angstrom": 11.056, "positions_angstrom": {"B": [[5.376, 6.776, 2.884], [4.909, 9.787, 5.592], [7.435, 7.586, 10.424], [4.81, 9.653, 9.709], [7.8, 6.722, 5.926], [2.487, 4.207, 1.693], [2.0, 6.428, 5.44], [0.371, 6.892, 8.938]], "O": [[7.82, 3.094, 6.893], [4.14, 6.224, 11.023], [5.569, 2.033, 6.009], [1.571, 0.871, 3.202], [4.124, 10.621, 10.395], [9.874, 4.596, 6.35], [2.075, 0.052, 5.891], [3.735, 2.913, 9.962], [5.97, 3.704, 4.064], [6.52, 1.124, 3.688], [8.641, 7.314, 9.834], [3.395, 1.464, 7.762], [9.951, 5.982, 3.944], [0.226, 9.528, 6.887], [9.621, 9.921, 0.709], [4.872, 10.498, 1.834], [8.777, 4.843, 8.729], [3.843, 4.361, 1.744], [5.645, 1.507, 0.079], [1.691, 4.98, 0.926], [4.952, 4.758, 6.24], [4.323, 9.985, 4.378], [2.697, 9.072, 2.596], [4.014, 1.929, 3.789], [2.271, 10.241, 8.343], [7.006, 0.703, 7.647], [0.545, 7.558, 2.526], [5.813, 4.127, 11.025], [10.449, 1.127, 10.509], [5.042, 6.243, 4.096], [8.246, 7.848, 5.281], [6.055, 9.066, 5.672], [7.348, 8.475, 0.39], [10.731, 3.493, 4.179], [9.089, 1.066, 3.0], [9.02, 7.849, 2.296], [5.91, 5.959, 1.904], [1.069, 5.447, 5.287], [9.998, 2.653, 8.341], [2.866, 4.026, 7.732], [10.772, 3.664, 10.765], [0.597, 9.541, 4.264], [2.88, 6.355, 6.47], [8.141, 10.501, 4.912], [10.38, 6.849, 8.051], [1.346, 2.338, 9.156], [8.028, 9.46, 7.38], [10.689, 0.657, 5.378], [6.366, 6.944, 9.904], [7.814, 6.711, 7.293], [0.448, 6.056, 10.001], [1.334, 7.834, 8.721], [4.395, 10.308, 6.747], [4.212, 8.437, 9.578], [7.583, 10.076, 2.402], [10.241, 5.714, 1.291], [5.152, 8.08, 2.618], [10.946, 9.835, 9.49], [6.058, 9.855, 9.192], [3.294, 1.339, 1.244], [8.454, 10.765, 9.611], [4.46, 6.014, 8.458], [2.152, 7.494, 4.613], [7.284, 5.662, 5.244], [1.976, 3.208, 2.477], [5.962, 2.802, 8.698]], "Si": [[5.82, 5.073, 4.913], [7.832, 0.19, 3.493], [4.765, 6.938, 9.719], [10.887, 2.457, 9.694], [2.792, 1.795, 2.72], [5.51, 2.178, 4.383], [0.239, 5.107, 0.223], [4.269, 9.403, 2.862], [4.953, 5.16, 0.877], [7.654, 9.262, 5.814], [5.341, 2.815, 10.196], [10.186, 6.763, 2.535], [9.878, 10.672, 10.348], [3.777, 5.267, 7.229], [6.542, 2.186, 7.306], [9.132, 3.776, 7.55], [8.423, 9.087, 1.445], [8.864, 6.442, 8.478], [7.37, 10.451, 8.479], [1.494, 8.439, 3.481], [3.035, 0.01, 7.178], [0.615, 10.452, 5.61], [10.646, 4.895, 4.943], [0.921, 9.359, 8.354], [4.504, 0.46, 0.63], [2.82, 2.691, 8.645]], "Zr": [[10.841, 1.629, 3.692]]}}, "run_times": ["melt and quench on the learned potential PET-MAD-S 1.6 (with VASP's single points, to correct its pressure), 6 runs (96 to 104 atoms): 6,264 to 8,417 s each on 4 vCPUs (AMD EPYC).", "r²SCAN+rVV10 relaxation in VASP, 6 runs (96 to 104 atoms): 225 to 974 s each on 16 vCPUs (AMD EPYC, Intel Xeon).", "r²SCAN response to a field in VASP, 4 runs (99 to 104 atoms): 1,346 to 2,334 s each on 16 vCPUs (AMD EPYC).", "r²SCAN response to a field in VASP (again, by damped steps, as the Born charges had missed their sum rule), 4 runs (99 to 104 atoms): 1,838 to 4,058 s each on 16 vCPUs (AMD EPYC, Intel Xeon).", "r²SCAN+rVV10 force constants in VASP, 4 runs (99 to 104 atoms): 618 to 1,129 s each on 16 vCPUs (AMD EPYC).", "r²SCAN+rVV10 elastic constants in VASP, 6 runs (96 to 104 atoms): 765 to 1,332 s each on 16 vCPUs (AMD EPYC, Intel Xeon).", "HSE06 levels in VASP, 4 runs (99 to 104 atoms): 126 to 274 s each on 16 vCPUs (AMD EPYC).", "r²SCAN optical spectrum in VASP, 4 runs (99 to 104 atoms): 475 to 863 s each on 16 vCPUs (AMD EPYC)."]}